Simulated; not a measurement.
{"formula": "LiEuSb", "space_group": "Pnma", "property": "surface energy and work function", "of": {"face": "(1 0 1)", "termination": "Sb, with 2 Eu at 0.17 Å beneath it as cut"}, "method": {"name": "r²SCAN+rVV10 on a slab", "program": "dft", "known_error": "In our r²SCAN tests on four faces of Fe and Ni, work functions were 0.25 to 1.0 eV too low, and Fe's mean surface energy matched measurement; other magnets' are untested."}, "notes": ["The slab was started in the crystal's magnetic order, and no other was tried at the face.", "The surface stress is rough: in our test on one face of a metal, it went from 0.8 to 1.9 N/m with the mesh and the thickness.", "The moments are sizes, for each element's outermost atoms, however deep those lie. Each is within a sphere whose radius is about 0.4 of its atom's shortest bond, so a change in that bond at the face changes the value by that alone.", "The cut breaks 11.1 Eu–Sb (3.29 to 3.36 Å), 11.1 Li–Eu (3.57 to 3.69 Å), 3.7 Li–Sb (2.87 Å) and 1.9 Eu–Eu (3.95 Å) bonds per nm², for the two new faces together.", "The slab is bare and stoichiometric. A learned potential (PET-OMat) chose its cut and starting positions, from which r²SCAN+rVV10 relaxed it. A reconstruction may have been missed, and no other thickness was tried.", "The values leave out spin–orbit coupling.", "The remaining notes are on the crystal's structure and ground state.", "r²SCAN can make the volume of a compound of divalent Eu 5% too small."], "caution": "Some of these results are doubtful; see the notes after them.", "structure": {"cell": {"a": 7.79, "b": 4.749, "c": 8.296}, "sites": [["Li", "4c", 0.164, 0.25, 0.0772], ["Eu", "4c", 0.0034, 0.25, 0.7118], ["Sb", "4c", 0.2737, 0.25, 0.4078]], "relaxed_in": "r²SCAN+rVV10", "starting_structure": "a calculated one from the Materials Project", "slab": {"atoms": 24, "thickness_A": 11.4, "surface_cell": {"a": 4.75, "b": 11.38, "gamma": 90.0}}}, "values": {"surface_energy_J_per_m2": 0.85, "work_function_eV": 2.96, "tensile_surface_stress_averaged_over_directions_N_per_m": 0.3, "outer_atoms_move_out_from_slab_middle_A": {"Sb": -0.17}, "moment_within_spheres_of_topmost_atoms_μB": {"Eu": 6.92}, "their_moment_within_spheres_in_the_crystal_μB": {"Eu": 6.89}}, "ground_state": {"method": "r²SCAN+rVV10", "program": "dft", "energy_above_hull_meV_per_atom": 0, "magnetic_order": "ferromagnetic"}, "notes_on_the_results": {"notes": ["Those differ slightly, which adds to the error of any difference between the runs, and can by itself fail a check.", "Another cut of this face gives 0.89 J/m².", "The remaining notes are on the crystal's structure and ground state.", "r²SCAN puts europium's filled 4f states too high, which often closes a gap, and then makes its magnetic order unreliable. In that functional the crystal's electrons nearly fill whole bands, so the real one may well be a semiconductor.", "Spin–orbit coupling takes the ground state's density of states at the Fermi level from 0.15 to 0.70 per eV per atom. So large a change may come from a sharp peak, and is then unreliable.", "r²SCAN+rVV10 can choose the wrong magnetic order in a metal."]}, "run_times": {"this_property": ["The learned potential PET-OMat, first guess at the structure, which DFT may not use (12 atoms): 9 s on 4 vCPUs (AMD EPYC).", "The learned potential PET-OMat, screening and relaxations of candidate slabs, 4 runs (at most 96 atoms): from 27 s (1 face) to 3.4 min (13 faces) on 16 vCPUs, summing to 5.3 min.", "r²SCAN+rVV10 relaxation in a fixed cell, 5 runs (spin-polarised, cell with vacuum): from 73 s (24 atoms, 40 k-points, 4 steps) to 3.8 min (48 atoms, 20 k-points, 5 steps) on 16 vCPUs (AMD EPYC), summing to 10 min.", "r²SCAN+rVV10 single point, 8 runs (spin-polarised): from 36 s (12 atoms, 756 k-points) to 4.9 min (48 atoms, 42 k-points, cell with vacuum) on 16 vCPUs (AMD EPYC), summing to 12 min.", "r²SCAN+rVV10 single point (24 atoms, 84 k-points, spin-polarised, cell with vacuum): 7.7 min on 16 vCPUs (AMD EPYC).", "Together these used 9.6 vCPU-hours.", "These runs were for 5 cuts of its faces together."]}}